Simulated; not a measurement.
{"series": "Knocking S, kicked with all its shared ligands, off a monolayer of MoS₂, along the normal, after a modification (S replaced by 2 O)", "what_changes": "the coverage, and with it the site", "about": "These values are gathered from the members' own records, and the series may have further members that aren't given here. A pair of members is compared in the methods that have both. The methods disagree on it if two put it in opposite orders, each by more than any stated margin, and it's otherwise too close to tell if one is within that margin. Signs are counted likewise. A percentage is null where the mean size is within the margin. Agreement between methods doesn't show that they're right.", "quantities": [{"quantity": "the least kick that takes it off, in eV", "methods_and_checks": ["Molecular dynamics in r²SCAN in VASP, on few k-points, with each threshold found to within 3%. Where surfaces are compared, each has one site, chosen for its few bonds to the host, and beside a foreign atom if any is. It needn't be the easiest site. A group's atoms all get the same velocity, and the threshold for a recoil of just one of them could be quite different. A sample was searched again in other functionals. Three thresholds in r²SCAN were checked against electron-beam damage. A threshold's largest part is the energy to free an atom, which was checked by 24 elements' cohesive energies, without zero-point or spin–orbit terms. In r²SCAN those are a mean of 0.36 eV (6%) off, and the differences between elements 0.51 eV (25%), of which 94% have the right sign. The three thresholds meet the marks that were set beforehand, and those differences miss theirs, of 20%. Neither check has a surface of this sort, so it's unchecked."], "members": [{"member": "4 in the cell, or 2.9 per nm²: SO₂ from atom 40, with 2 bonds to Mo and O", "note": "Its own record lists doubts.", "r²SCAN": 2.52}, {"member": "8 in the cell, or 5.7 per nm²: SO₃ from atom 24, with 2 bonds to Mo and O", "note": "Its own record lists doubts."}]}, {"quantity": "the frozen removal energy, in eV", "methods_and_checks": ["In VASP, on few k-points. The energy to take the kicked atoms far away with every atom frozen, theirs and the slab's, as single points on the r²SCAN structure. The slab and the free atoms are each neutral, and each the lowest that a few starting spins led to. The other methods start from r²SCAN's electronic states, and only rVV10 has long-range dispersion. Nothing relaxes, so it's more than a desorption energy. It can't be measured."], "members": [{"member": "4 in the cell, or 2.9 per nm²: SO₂ from atom 40, with 2 bonds to Mo and O", "note": "Its own record lists doubts.", "r²SCAN": 3.02, "r²SCAN+rVV10": 3.31, "PBEsol": 3.06, "RPBE": 1.85, "HSE06": 2.96}, {"member": "8 in the cell, or 5.7 per nm²: SO₃ from atom 24, with 2 bonds to Mo and O", "note": "Its own record lists doubts.", "r²SCAN": 3.27, "r²SCAN+rVV10": 3.6, "PBEsol": 3.18, "RPBE": 1.91, "HSE06": 3.36}], "agreement": {"margin": 0.1, "all methods": {"on_each_member's_sign": {"agree": 2, "disagree": 0}, "on_each_pair's_order": {"agree": 0, "disagree": 0, "too_close_to_tell": 1}}, "r²SCAN+rVV10 against r²SCAN": {"on_each_member's_sign": {"agree": 2, "disagree": 0}, "on_each_pair's_order": {"agree": 1, "disagree": 0}, "mean_difference": 0.31, "mean_absolute_difference_as_percent_of_the_mean_size": 9.9, "mean_absolute_difference_in_changes_between_members_as_percent_of_their_mean_size": 16.0}, "PBEsol against r²SCAN": {"on_each_member's_sign": {"agree": 2, "disagree": 0}, "on_each_pair's_order": {"agree": 1, "disagree": 0}, "mean_difference": -0.025, "mean_absolute_difference_as_percent_of_the_mean_size": 2.1, "mean_absolute_difference_in_changes_between_members_as_percent_of_their_mean_size": 52.0}, "RPBE against r²SCAN": {"on_each_member's_sign": {"agree": 2, "disagree": 0}, "on_each_pair's_order": {"agree": 0, "disagree": 0, "too_close_to_tell": 1}, "mean_difference": -1.27, "mean_absolute_difference_as_percent_of_the_mean_size": 40.2, "mean_absolute_difference_in_changes_between_members_as_percent_of_their_mean_size": 76.0}, "HSE06 against r²SCAN": {"on_each_member's_sign": {"agree": 2, "disagree": 0}, "on_each_pair's_order": {"agree": 1, "disagree": 0}, "mean_difference": 0.015, "mean_absolute_difference_as_percent_of_the_mean_size": 2.4, "mean_absolute_difference_in_changes_between_members_as_percent_of_their_mean_size": 60.0}}}]}